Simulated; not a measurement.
{"formula": "NiBr2F8", "space_group": "P-1", "property": "magnetic ground state among collinear orders", "method": {"name": "r²SCAN+rVV10", "program": "dft", "known_error": "On insulators without a U in our tests, it told rightly whether a magnet has a net moment or is an antiferromagnet in 124 of 135, missed measured ordered moments by 0.4 μB on average, and gave an order to 9 of 22 that really have none. Its competing phases and elements may have used any of our builds. Put on one zero, their energies agreed within 0.13 meV per atom in nine of ten, but about one magnetic run in fifty ended in another state."}, "notes": ["The moments are spins alone, and a site's is that within a sphere whose radius is about 0.4 of its atom's shortest bond.", "A label such as F1 counts that element's sites, in the structure's order.", "Without a U, the gap in r²SCAN+rVV10 of a compound with moments on an open d shell can be several times too narrow."], "caution": "Some of these results are doubtful; see the notes after them.", "structure": {"cell": {"a": 5.591, "b": 5.675, "c": 5.98, "alpha": 79.13, "beta": 70.06, "gamma": 69.91}, "sites": [["Ni", "1a", 0, 0, 0], ["Br", "2i", 0.428, 0.8123, 0.2437], ["F", "2i", 0.1238, 0.1314, 0.206], ["F", "2i", 0.1943, 0.6739, 0.1793], ["F", "2i", 0.3278, 1.0158, 0.7306], ["F", "2i", 0.337, 0.4925, 0.7329]], "relaxed_in": "r²SCAN+rVV10", "starting_structure": "a calculated one from the Alexandria database"}, "values": {"magnetic_order": "antiferromagnetic", "kind_of_order_is_decided_in_this_method": false, "net_moment_μB_per_formula_unit": 0.0, "site_moments_μB": {"Ni": [1.7, -1.7], "F1": [0.04, -0.04], "F2": [0.03, -0.03], "F3": [0.04, -0.04]}, "list_of_orders": [{"order": "the ground state's order (spins opposed in all of the Ni–Ni pairs at 5.59 Å, all at 5.68 Å and none at 5.98 Å)", "energy_meV_per_magnetic_atom": -0.4}, {"order": "spins opposed in all of the Ni–Ni pairs at 5.59 Å, none at 5.68 Å and none at 5.98 Å", "energy_meV_per_magnetic_atom": -0.4}, {"order": "spins opposed in none of the Ni–Ni pairs at 5.59 Å, all at 5.68 Å and all at 5.98 Å", "energy_meV_per_magnetic_atom": -0.3}, {"order": "spins opposed in none of the Ni–Ni pairs at 5.59 Å, none at 5.68 Å and all at 5.98 Å", "energy_meV_per_magnetic_atom": -0.3}, {"order": "parallel spins", "energy_meV_per_magnetic_atom": 0}]}, "ground_state": {"method": "r²SCAN+rVV10", "program": "dft", "energy_above_hull_meV_per_atom": 90}, "notes_on_the_results": {"notes": ["By their coarse meshes of k-points, the list's energies can be several meV off.", "The lowest orders that were compared lie within 1 meV per magnetic atom of each other, so in this method the crystal would order only below about 10 K, if at all, unless other pairs of spins couple more strongly.", "The magnetic order is undecided, since the lowest states are too close to rank with confidence. One of them has a net moment of 2.0 μB per formula unit, and the values are for another. Spins are opposed in all of the Ni–Ni pairs at 5.59 Å and in all at 5.68 Å. The spins form alternating (110) layers, 4.4 Å apart.", "This is the lowest state found from 13 collinear starts. The list's distances and energies, per Ni, are from rougher runs with fewer k-points, on the structure relaxed from parallel spins. With the full k-points, and relaxed only where that promised a gain, this state lies 0.4 meV per Ni below parallel spins. Relaxing this order promised next to no gain, so its structure is the one to which the parallel start relaxed. The gap depends on the order: in r²SCAN+rVV10 and on the same k-points, another state, with a net moment of 2.0 μB per formula unit, has a gap that is 0.17 eV narrower. The list leaves out further states, from −0.2 up."]}}